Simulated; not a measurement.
{"formula": "La2HgO2S2", "space_group": "P4_2/nmc", "property": "orbital make-up of the electronic states", "method": {"name": "r²SCAN, with Löwdin's projections of the states", "program": "our DFT code", "known_error": "In our tests on 61 crystals, our DFT code and VASP agreed within 0.05 eV on a centre and 1 point on a share nine times in ten, but another choice of orbitals often changes a share by 10 to 60% of itself, and typically moves a centre by 0.1 eV, or by 0.3 for an early metal's d and 0.7 for a metal's p."}, "notes": ["Our DFT code projects the states on free atoms' orbitals, made orthogonal by Löwdin's method, and our own script averages over energy, so counts and shares are approximate.", "A shell's centre is the mean energy of the middle 80% of its filled states, over all its element's atoms, and its marks are the means around their 10% and 90% points. Its count includes its share of the bonds, so a formally empty shell has one too.", "What a shell has below the lowest energy that is counted, as in the 2s bands of N, O and F, is left out, so its count can be short.", "Energies are from the valence-band top, and states are counted down to −12 eV, or −17 for Hg 5d. A shell may have gaps between its marks, so its centre is a mean and needn't be a level. Weight in a distant band can pull a mark far out, and the centre too.", "The shares of the highest filled and the lowest empty state are means over any states that are degenerate with them. Those within 0.3 eV can differ, since a flatter band nearby can outweigh that state.", "The d shell of La is wide enough to take in part of the neighbours' states, so its weight in the filled states can be too high.", "The f shell of La is empty in the free atom, so its count is mixed in from other states, and its weight in the filled states depends much on the projection.", "r²SCAN puts the empty f levels of La too low, so their share of the lowest empty states can be too high.", "These states are calculated without spin–orbit coupling, which would split Hg 5d.", "The remaining notes are on the crystal's structure and ground state.", "The gap in r²SCAN is typically 20 to 30% too narrow, by our tests."], "caution": "Some of these results are doubtful; see the notes after them.", "values": {"filled_shells": {"La 5d": {"electrons_per_atom": 1.3, "centre_eV": -2.81, "lower_mark_eV": -5.8, "upper_mark_eV": -1.5}, "La 4f": {"electrons_per_atom": 0.2, "centre_eV": -1.91, "lower_mark_eV": -3.1, "upper_mark_eV": -0.8}, "Hg 5d": {"electrons_per_atom": 9.9, "centre_eV": -6.29, "lower_mark_eV": -6.7, "upper_mark_eV": -5.1}, "O 2p": {"electrons_per_atom": 4.7, "centre_eV": -2.41, "lower_mark_eV": -3.2, "upper_mark_eV": -1.3}, "S 3p": {"electrons_per_atom": 4.9, "centre_eV": -1.7, "lower_mark_eV": -4.7, "upper_mark_eV": -0.5}}, "shares_within_0.3_eV_of_the_valence_band_top_percent": {"S 3p": 79, "O 2p": 9, "Hg 5d": 6, "La 5d": 2, "La 4f": 2, "the rest": 2}, "shares_within_0.3_eV_of_the_conduction_band_bottom_percent": {"S 3p": 31, "La 4f": 3, "La 5d": 3, "O 2p": 2, "the rest": 60}, "shares_of_the_highest_filled_state_percent": {"S 3p": 78, "O 2p": 13, "Hg 5d": 6, "La 5d": 1, "La 4f": 1, "the rest": 2}, "shares_of_the_lowest_empty_state_percent": {"S 3p": 28, "La 4f": 3, "La 5d": 2, "the rest": 67}}, "structure": {"origin_choice": 2, "cell": {"a": 4.024, "c": 17.957}, "sites": [["La", "4d", 0.25, 0.25, 0.0696], ["Hg", "2a", 0.75, 0.25, 0.75], ["O", "4c", 0.75, 0.25, 0.5015], ["S", "4d", 0.25, 0.25, 0.3413]], "relaxed_in": "r²SCAN", "starting_structure": "a calculated one, made by putting other elements into a structure from the Materials Project or the Crystallography Open Database and relaxing it with the learned potential PET-OMat"}, "ground_state": {"method": "r²SCAN", "program": "our DFT code", "energy_above_hull_meV_per_atom": 22, "magnetic_order": "none"}, "notes_on_the_results": {"notes": ["The rest of the states lies in shells that aren't named, such as most elements' outer s, or in no orbital, as between the atoms. At the conduction-band bottom it is so large that the named shells are a poor description. Most metals' empty p shells aren't projected on, so their neighbours' counts and shares take in part of that weight."]}, "run_times": {"this_property": ["Our DFT code, r²SCAN single point with density of states (14 atoms, 108 k-points, 784-point k-mesh for the density of states): 25 s on 16 vCPUs (Intel Xeon)."]}}